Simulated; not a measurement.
{"formula": "KHF2", "space_group": "I4/mcm", "property": "the optical frequencies, with the atoms that move in each", "method": {"name": "lattice dynamics at Γ, starting from the crystal as relaxed in revTPSS", "program": "VASP 6.6.1", "run_in": "revTPSS", "as_run": ["VASP calculated the vibrations at Γ from displacements in revTPSS, for the relaxed crystal."], "in_general": "The harmonic frequencies at the zone centre of the primitive cell are calculated in the ground state's own method and magnetic order, for a metal or an insulator. They leave out the longitudinal shift, anharmonicity and the rest of the zone, so they can't show that a crystal is stable. Against 15 or more crystals' measurements, r²SCAN's and HSE06's highest frequency was typically 2 or 3% off, more if soft. Our DFT code gives the force constants, or VASP the forces on displaced atoms, from which our own scripts take them. The scripts impose the crystal's symmetry and the acoustic sum rule, and find the modes."}, "notes": ["VASP calculated the vibrations at Γ from displacements in revTPSS, for the relaxed crystal."], "structure": {"cell": {"a": 5.723, "c": 6.895}, "sites": [["K", "4a", 0, 0, 0.25], ["H", "4d", 0, 0.5, 0], ["F", "8h", 0.1425, 0.6425, 0]], "relaxed_in": "revTPSS", "starting_structure": "a measured one from the Crystallography Open Database"}, "values": {"lowest_optical_vibration_at_Γ_in_cm⁻¹": 100, "highest_vibration_at_Γ_without_the_longitudinal_shift_in_cm⁻¹": 1325}, "notes_on_the_results": {"notes": ["Optical vibrations at Γ in cm⁻¹, each with the element that has the largest share of its kinetic energy: 100 (97% F), 102 (×2, 70% K), 122 (×2, 57% F), 127 (×2, 70% F), 128 (100% F), 131 (50% K), 145 (82% K), 156 (×2, 90% F), 173 (82% F), 616 (100% F), 624 (100% F), 1177 (×2, 98% H), 1201 (98% H), 1249 (97% H), 1325 (×2, 98% H). In a polar crystal these are the transverse frequencies.", "Each element's frequency in cm⁻¹, if one of its atoms moved in every primitive cell, all in step, with the other atoms held, as a root mean square over sites and directions: K 111, H 1229 and F 308. The root mean square of all the frequencies at Γ, with the three acoustic ones as zero, is 654 cm⁻¹."]}, "run_times": {"this_calculation": ["VASP, revTPSS forces in one displaced cell for Γ phonons, 7 runs (8 atoms, 72 k-points): 31 to 54 s each on 16 vCPUs (AMD EPYC), summing to 4.8 min."]}}